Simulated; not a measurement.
{"formula": "C8H24O12Si8", "space_group": "R-3", "property": "relaxed structure and formation energy", "method": {"name": "r²SCAN+rVV10", "program": "dft", "known_error": "On molecular and organic crystals with hydrogen in our tests, none with a Hubbard U, it put 14 formation energies 0.1 eV per atom below their measured enthalpies, and made volumes 5% too small, on average. Its competing phases and elements may have used any of our builds. Put on one zero, their energies agreed within 0.13 meV per atom in nine of ten, but about one magnetic run in fifty ended in another state."}, "notes": ["The hull is built from a list of measured and predicted phases of these elements, in the same method. Most of those were relaxed by a learned potential and then loosely by DFT, which in a few left the potential's cell as it was.", "The formation energy leaves out zero-point energy, which matters with so much hydrogen.", "The cohesive energy is relative to free atoms, and not to free molecules.", "The groups are judged by their atoms' distances, and leave out bonds to metals.", "A label such as H1 counts that element's sites, in the structure's order.", "Our list of phases has no other structure of this formula, so none was compared.", "In a crystal of molecules, the gap in r²SCAN+rVV10 was typically 35 to 45% narrower than by G₀W₀ in our tests."], "structure": {"cell": {"a": 12.199, "c": 12.738}, "sites": [["H", "18f", 0.0129, 0.2775, 0.1717], ["H", "18f", 0.018, 0.9267, 0.6129], ["H", "18f", 0.0266, 0.249, 0.5007], ["H", "18f", 0.0357, 0.611, 0.0495], ["Si", "6c", 0, 0, 0.2127], ["Si", "18f", 0.0156, 0.7987, 0.0708], ["C", "6c", 0, 0, 0.3567], ["C", "18f", -0.0041, 0.3017, 0.5502], ["O", "18f", 0.0173, 0.884, 0.1696], ["O", "18f", 0.0836, 0.5326, 0.6601]], "relaxed_in": "r²SCAN+rVV10", "before_relaxation": {"source": "a measured one from the Crystallography Open Database", "space_group": "R-3", "cell": {"a": 12.396, "c": 12.921}, "sites": [["H", "18f", 0.0088, 0.2838, 0.1742], ["H", "18f", 0.0117, 0.9268, 0.6194], ["H", "18f", 0.0349, 0.2552, 0.5038], ["H", "18f", 0.0381, 0.619, 0.0512], ["Si", "6c", 0, 0, 0.2111], ["Si", "18f", 0.0194, 0.803, 0.07], ["C", "6c", 0, 0, 0.3529], ["C", "18f", 0.0033, 0.3071, 0.5519], ["O", "18f", 0.0165, 0.8858, 0.1691], ["O", "18f", 0.0883, 0.5321, 0.6617]]}}, "values": {"formation_energy_eV_per_atom": -1.211, "energy_above_hull_meV_per_atom": 20, "cohesive_energy_eV_per_atom": 4.87, "band_gap_eV": 6.19, "gap_is_direct": true, "least_direct_gap_eV": 6.19, "density_g_per_cm3": 1.63, "volume_Å3_per_atom": 10.52, "magnetic_order": "none", "covalent_groups_of_non_metals_per_formula_unit": {"C8H24O12Si8": 1}, "dimensions_of_bonding": 0, "is_polar": false, "nearest_neighbours_Å": {"H–C": 1.09, "Si–O": 1.62}, "neighbours": {"H1, H2, H3 and H4": "1 C at 1.09 Å", "Si1 and Si2": "3 O at 1.62 to 1.63 Å and 1 C at 1.83 to 1.84 Å [SiO₃C tetrahedron]", "C1 and C2": "3 H at 1.09 Å and 1 Si at 1.83 to 1.84 Å", "O1 and O2": "2 Si at 1.62 to 1.63 Å (148 to 149° apart)"}, "shortest_distances_of_other_pairs_Å": {"Si–Si": 3.13}, "lowest_mixture_of_other_formulas": [{"formula": "CH4", "space_group": "I-43m", "share_of_atoms": 0.577, "formation_energy_eV_per_atom": -0.258, "structure_is_from": "the Materials Project"}, {"formula": "SiO2", "space_group": "P3_221", "share_of_atoms": 0.346, "formation_energy_eV_per_atom": -3.055, "structure_is_from": "the Materials Project"}, {"formula": "SiC", "space_group": "P6_3mc", "share_of_atoms": 0.077, "formation_energy_eV_per_atom": -0.324, "structure_is_from": "the Materials Project"}], "energy_above_that_mixture_meV_per_atom": 20}, "measured": ["Measured at 293 K: a = 12.396 Å and c = 12.921 Å (Jalarvo et al., The Journal of Physical Chemistry C, 2014; COD 1513809). The relaxed volume is 4.5% smaller. In the measured cell, the relaxed fractional coordinates put every atom within 0.12 Å of its measured place."], "notes_on_the_results": {"notes": ["DFT reaches this structure both by itself and after a learned potential has taken the relaxation's first steps. No distortion of lower symmetry was looked for, except any that an order of spins or orbitals brings, so the crystal may be unstable against one.", "Through its 1 C and 3 O, each Si shares corners with 3 Si (Si–O–Si 148 to 149°).", "The strongest bonds, judged by their lengths, form separate H₂₄Si₈C₈O₁₂ groups, and the shortest contact between those is H–H at 2.41 Å. Between atoms other than H it is C–O at 3.46 Å.", "The formation energy is relative to H₂ molecules, diamond Si, graphite and O₂ molecules.", "No moments survive from a start with parallel spins.", "The band gap is direct, at Γ."]}, "run_times": {"relaxation_and_ground_state": ["The learned potential PET-MAD, first guess at the structure, which DFT may not use (52 atoms): 29 s on 4 vCPUs (AMD EPYC).", "r²SCAN+rVV10 single point, 2 runs (52 atoms, 3×3×3 k-mesh, spin-polarised): 7 to 10 s each on 16 vCPUs (AMD EPYC).", "r²SCAN+rVV10 relaxation, 4 runs (52 atoms): from 12 s (81 k-points, 2 steps) to 20 s (3×3×3 k-mesh, 11 steps) on 16 vCPUs (AMD EPYC), summing to 60 s.", "r²SCAN+rVV10 single point with band energies, 2 runs (52 atoms, 3×3×3 k-mesh): 6 s (bands at 3 k-points) and 16 s (bands at 47 k-points) on 16 vCPUs (AMD EPYC).", "Together these used 28 vCPU-minutes."]}}